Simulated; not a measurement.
{"formula": "Na2CrTi3(PO4)6", "space_group": "P1", "property": "relaxed structure and formation energy", "method": {"name": "r²SCAN+U (U = 1 eV on Cr and 1.4 eV on Ti)", "program": "dft", "known_error": "On oxides and halides with a U in our tests, it missed measured formation enthalpies by 0.03 eV per atom and volumes by 1% on average. Its competing phases and elements may have used any of our builds. Put on one zero, their energies agreed within 0.13 meV per atom in nine of ten, but about one magnetic run in fifty ended in another state."}, "notes": ["The hull is built from a list of measured and predicted phases of these elements, in the same method. Most of those were relaxed by a learned potential and then loosely by DFT, which in a few left the potential's cell as it was.", "The energies of the metals with a U, and of O₂, F₂ and Cl₂, each have a shift that is fitted to measured formation enthalpies.", "A label such as Na1 counts that element's sites, in the structure's order.", "The formation energy is relative to bcc Na, Cr's fitted energy, Ti's fitted energy, black P (measured enthalpies usually start from red P or else from white P, which lies higher) and O₂'s fitted energy.", "Our list of phases has no other structure of this formula, so none was compared.", "The relaxed crystal is itself among the listed phases, one from the Materials Project.", "r²SCAN+U can choose the wrong magnetic order, or give one to a crystal that really has none.", "With a U, an order of the d orbitals can distort a crystal far more than it really does."], "caution": "Some of these results are doubtful; see the notes after them.", "structure": {"cell": {"a": 8.496, "b": 8.501, "c": 8.718, "alpha": 119.07, "beta": 90.03, "gamma": 119.83}, "sites": [["Na", "1a", 0, 0, 0], ["Na", "1a", 0.499, 0.0023, 0.5021], ["Cr", "1a", 0.6438, 0.2913, 0.9327], ["Ti", "1a", 0.1445, 0.292, 0.4333], ["Ti", "1a", 0.3561, 0.716, 0.0687], ["Ti", "1a", 0.8576, 0.7146, 0.5685], ["P", "1a", 0.0332, 0.7874, 0.248], ["P", "1a", 0.2549, 0.7952, 0.7499], ["P", "1a", 0.4629, 0.4981, 0.2458], ["P", "1a", 0.5388, 0.5013, 0.7535], ["P", "1a", 0.7506, 0.2163, 0.2483], ["P", "1a", 0.96, 0.2175, 0.7527], ["O", "1a", 0.0044, 0.7961, 0.4248], ["O", "1a", 0.0609, 0.9874, 0.2632], ["O", "1a", 0.0819, 0.8084, 0.7414], ["O", "1a", 0.132, 0.4222, 0.9234], ["O", "1a", 0.2113, 0.5842, 0.5751], ["O", "1a", 0.2178, 0.7974, 0.2361], ["O", "1a", 0.2796, 0.3377, 0.2591], ["O", "1a", 0.2915, 0.7957, 0.9223], ["O", "1a", 0.3677, 0.3684, 0.5816], ["O", "1a", 0.4279, 0.9855, 0.7574], ["O", "1a", 0.4414, 0.6626, 0.2384], ["O", "1a", 0.4893, 0.3574, 0.0668], ["O", "1a", 0.5078, 0.6389, 0.928], ["O", "1a", 0.5571, 0.3346, 0.7615], ["O", "1a", 0.5778, 0.0228, 0.2397], ["O", "1a", 0.6321, 0.63, 0.4177], ["O", "1a", 0.7076, 0.2102, 0.0736], ["O", "1a", 0.7226, 0.6591, 0.7392], ["O", "1a", 0.7761, 0.2096, 0.7671], ["O", "1a", 0.7933, 0.424, 0.4244], ["O", "1a", 0.862, 0.5861, 0.0766], ["O", "1a", 0.9228, 0.2025, 0.2549], ["O", "1a", 0.9321, 0.0189, 0.7397], ["O", "1a", 0.9902, 0.2121, 0.5774]], "relaxed_in": "r²SCAN+U (U = 1 eV on Cr and 1.4 eV on Ti)", "before_relaxation": {"source": "a calculated one from the Materials Project", "space_group": "R3", "cell": {"a": 8.518, "c": 22.295}, "sites": [["Na", "3a", 0, 0, 0], ["Na", "3a", 0, 0, 0.4989], ["Cr", "3a", 0, 0, 0.143], ["Ti", "3a", 0, 0, 0.3516], ["Ti", "3a", 0, 0, 0.6457], ["Ti", "3a", 0, 0, 0.8548], ["P", "9b", 0.0037, 0.2883, 0.7488], ["P", "9b", 0.0479, 0.6678, 0.9155], ["O", "9b", 0.0044, 0.1814, 0.0852], ["O", "9b", 0.011, 0.8114, 0.1898], ["O", "9b", 0.0524, 0.2073, 0.6946], ["O", "9b", 0.0554, 0.207, 0.4069], ["O", "9b", 0.1481, 0.4751, 0.4734], ["O", "9b", 0.1549, 0.672, 0.5776], ["O", "9b", 0.1773, 0.7175, 0.9701], ["O", "9b", 0.1856, 0.7265, 0.2583]]}}, "values": {"formation_energy_eV_per_atom": -2.709, "energy_above_hull_meV_per_atom": 11, "band_gap_eV": 0.64, "gap_is_direct": true, "least_direct_gap_eV": 0.64, "density_g_per_cm3": 2.98, "volume_Å3_per_atom": 12.57, "magnetic_order": "ferromagnetic", "kind_of_order_is_decided_in_this_method": false, "net_moment_μB_per_formula_unit": 2.0, "dimensions_of_bonding": 3, "is_polar": true, "nearest_neighbours_Å": {"P–O": 1.52, "Cr–O": 1.86, "Ti–O": 1.89, "Na–O": 2.36}, "neighbours": {"Na1 and Na2": "6 O at 2.36 to 2.46 Å", "Cr": "6 O at 1.86 to 1.96 Å [CrO₆ octahedron, angles 83 to 95°]", "Ti1, Ti2 and Ti3": "6 O at 1.89 to 1.99 Å [TiO₆ octahedron, angles 84 to 93°]", "P1, P2, P3, P4, P5 and P6": "4 O at 1.52 to 1.54 Å", "O1, O4, O5, O8, O9, O13, O16, O20 and O24": "1 P at 1.53 to 1.54 Å and 1 Ti at 1.89 to 1.92 Å (P–O–Ti 154 to 159°)", "O2, O3, O6, O7, O11, O15, O18, O22 and O23": "1 P at 1.53 Å, 1 Ti at 1.95 to 1.99 Å (P–O–Ti 141 to 145°) and 1 Na at 2.40 to 2.46 Å", "O10, O14 and O19": "1 P at 1.52 to 1.54 Å, 1 Cr at 1.91 to 1.96 Å (P–O–Cr 142 to 145°) and 1 Na at 2.36 to 2.43 Å", "O12, O17 and O21": "1 P at 1.52 to 1.54 Å and 1 Cr at 1.86 to 1.90 Å (P–O–Cr 151 to 156°)"}, "shortest_distances_of_other_pairs_Å": {"Na–Cr": 3.11, "Na–Ti": 3.12}, "lowest_mixture_of_other_formulas": [{"formula": "NaTi2(PO4)3", "space_group": "R-3c", "share_of_atoms": 0.75, "formation_energy_eV_per_atom": -2.838, "structure_is_from": "the Materials Project"}, {"formula": "NaCrP2O7", "space_group": "P2_1/c", "share_of_atoms": 0.153, "formation_energy_eV_per_atom": -2.527, "structure_is_from": "the Materials Project"}, {"formula": "CrPO4", "space_group": "Imma", "share_of_atoms": 0.083, "formation_energy_eV_per_atom": -2.47, "structure_is_from": "the Materials Project"}, {"formula": "O2", "share_of_atoms": 0.014}], "energy_above_that_mixture_meV_per_atom": 11}, "notes_on_the_results": {"notes": ["DFT reaches this structure both by itself and after a learned potential has taken the relaxation's first steps. No distortion of lower symmetry was looked for, except any that an order of spins or orbitals brings, so the crystal may be unstable against one.", "The crystal's structure is within 0.1 Å of space group R3.", "The crystal's relaxation began in space group R3 with 36 atoms in the primitive cell, and didn't keep that symmetry.", "Through its 6 O, Na1 shares faces with 2 Ti, and corners with 6 P. Through its 6 O, Na2 shares faces with 1 Cr and 1 Ti, and corners with 6 P. Through its 6 O, Cr shares a face with 1 Na, and corners with 6 P. Through its 6 O, each Ti shares a face with 1 Na, and corners with 6 P. Through its 4 O, each P shares corners with 2 Na, 1 Cr and 3 Ti.", "The magnetic order is undecided, since the lowest states are too close to rank with confidence. The spins lie 8.5 Å or more apart and hardly couple, so they would be paramagnetic at all but the lowest temperatures.", "Occupations of the d shells' natural orbitals, out of 1 for each spin, with U = 1 eV on Cr and 1.4 eV on Ti: Cr, majority 0.97 × 2, 0.42, 0.36, 0.33 and minority 0.30, 0.29, 0.19, 0.14, 0.13; Ti3, 0.27 × 2, 0.17 × 2, 0.15 in both spins; Ti1, 0.27 × 2, 0.17 × 2, 0.15 in both spins; Ti2, 0.27 × 2, 0.17 × 2, 0.15 in both spins.", "The electrons with a U may settle in several states, and this is the lowest that a search found in this cell. The orbitals with a U have less symmetry than the starting structure, and the atoms were free to follow.", "The band gap is direct, at Γ. Both edges of the gap belong to the majority spin.", "In our tests on oxides of tetravalent or pentavalent Cr, so narrow a gap in r²SCAN with a U was typically a quarter of HSE06's. So it may be several times too narrow, though the only one that we could set against measurement was too wide."]}, "run_times": {"relaxation_and_ground_state": ["The learned potential PET-OMat, first guess at the structure, which DFT may not use (36 atoms): 19 s on 4 vCPUs (AMD EPYC).", "r²SCAN+U single point, 2 runs (36 atoms, spin-polarised): 38 s (25 k-points) and 71 s (3×3×3 k-mesh) on 16 vCPUs (Intel Xeon).", "r²SCAN+U search for the lowest filling of the orbitals, 5 runs (36 atoms, spin-polarised, light settings): from 83 s (8 k-points) to 8.2 min (9 k-points) on 4 vCPUs (Intel Xeon), summing to 28 min.", "r²SCAN+U single point, 30 runs: from 18 s (36 atoms, 3×3×3 k-mesh, spin-polarised, light settings) to 7.2 min (72 atoms, 60 k-points, spin-polarised) on 16 vCPUs, summing to 46 min.", "r²SCAN+U relaxation, 7 runs (36 atoms, spin-polarised): from 67 s (3×3×3 k-mesh, 3 steps) to 8.6 min (98 k-points, 11 steps) on 16 vCPUs (Intel Xeon), summing to 28 min.", "r²SCAN+U single point with band energies, 2 runs (36 atoms, 120 k-points, spin-polarised): 1.9 min (bands at 7 k-points) and 4.8 min (bands at 196 k-points) on 16 vCPUs (Intel Xeon).", "Together these used 24 vCPU-hours."]}}